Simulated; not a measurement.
{"formula": "MgCd3Te4", "space_group": "I-42m", "property": "point defect", "of": {"defect": "Li on Mg's site"}, "method": {"name": "DD-RSH-CAM supercell at one k-point, with the atoms held where r²SCAN+rVV10 left them after a search in PBEsol, and corrected for its size", "program": "VASP 6.6.1, with our DFT code for the band gap and the permittivities, and pydefect 0.10.1 for the correction", "known_error": "Four deep acceptors' levels were 0.4 to 1.2 eV deeper than measured."}, "notes": ["Charges from +1 to −1 were calculated, in a supercell of 48 atoms whose images lie 12.2 Å apart. There, at one mean-value k-point, away from Γ, VASP relaxed eight defect structures with PBEsol, and then, with r²SCAN+rVV10, the best at each charge that the defect held. A relaxation stops, often at its first step in the second functional, once it is predicted to gain under 4 meV more in the first or 8 meV in the second, and that gain is counted. One that runs out of steps may have up to 50 meV left. The size correction (after Kumagai and Oba) uses a static permittivity of 9.5.", "The remaining notes are on the crystal's structure and ground state.", "The gap in r²SCAN+rVV10 is typically 20 to 30% too narrow, by our tests.", "With spin–orbit coupling a gap in r²SCAN+rVV10 is usually too narrow, so it needn't be nearer the real one than the gap without."], "caution": "Some of these results are doubtful; see the notes after them.", "values": {"stable_charges": null, "transition_levels": null}, "structure": {"cell": {"a": 6.497, "c": 12.993}, "sites": [["Mg", "2a", 0, 0, 0], ["Cd", "2b", 0, 0, 0.5], ["Cd", "4d", 0, 0.5, 0.25], ["Te", "8i", 0.2472, 0.2472, 0.1237]], "relaxed_in": "r²SCAN+rVV10", "starting_structure": "a calculated one from the Alexandria database"}, "ground_state": {"method": "r²SCAN+rVV10", "program": "our DFT code", "energy_above_hull_meV_per_atom": 2, "magnetic_order": "none"}, "notes_on_the_results": {"notes": ["VASP then ran DD-RSH-CAM on three of the defect's structures and on the perfect cell, with the atoms held. Those are the states that were stable in r²SCAN or might become so, and the hybrid hasn't tested any other charge. The valence-band top is the perfect cell's highest level, moved by r²SCAN's step from its k-point to the true top, and the gap of 2.5 eV is DD-RSH-CAM's by our DFT code. These values leave out spin–orbit coupling, which narrows the ground state's gap by 0.26 eV. DD-RSH-CAM's share of exact exchange falls from 100% at short range to 15% at long range, which is the inverse of the crystal's electronic permittivity, and is half way between at 0.4 Å.", "Its levels in DD-RSH-CAM aren't settled, since at a charge of 0 a carrier has a wide orbital, which in so small a cell gains up to 0.2 eV too much by exchange with itself.", "Counting from the valence-band top, the study from r²SCAN+rVV10's energies, in HSE06's gap of 2.0 eV, has (+1/0) at 0.02 eV; (0/−1) shallow, about 0.1 eV from the valence-band top by a hydrogen-like model. That puts (+1/0) 1.99 eV below HSE06's conduction-band bottom.", "These further numbers aren't settled. By DD-RSH-CAM's own states, at +1, 0 and −1, (+1/0) lies 0.33 eV above the valence-band top, and (0/−1) lies 0.38 eV above the valence-band top. The energy of so spread a hole depends on the cell. At its one k-point, the perfect crystal's highest filled level lies 0.09 eV below the valence-band top, and the hole gains up to 0.23 eV by exchange with itself."]}, "run_times": {"this_property": ["Our DFT code, r²SCAN DFPT permittivity and Born charges with their ground state (8 atoms, 75 k-points, 7×7×7 k-mesh for the density and further k-points of its own for the field's response): 45 s on 16 vCPUs (AMD EPYC).", "Our DFT code, RPA@r²SCAN dielectric matrix at one q-point with its ground state (8 atoms, 4 k-points, 1,144 empty bands, 150 eV screening cutoff): 30 s on 16 vCPUs (AMD EPYC).", "Our DFT code, DD-RSH-CAM single point (8 atoms, 32 k-points): 42 s on 16 vCPUs (AMD EPYC).", "Our DFT code, DD-RSH-CAM's screened stand-in single point with band energies (8 atoms, 32 k-points, bands at 1 k-point): 49 s on 16 vCPUs (AMD EPYC).", "Our DFT code, r²SCAN single point, 2 runs (8 atoms): 9 s (32 k-points) and 12 s (147 k-points) on 4 vCPUs (AMD EPYC).", "Our DFT code, r²SCAN single point with band energies, 3 runs (8 atoms): from 8 s (32 k-points, bands at 10 k-points) to 14 s (32 k-points, bands at 39 k-points) on 4 vCPUs (AMD EPYC), summing to 33 s.", "Our DFT code, HSE06 single point with band energies (8 atoms, 32 k-points, bands at 1 k-point): 45 s on 16 vCPUs (AMD EPYC).", "Our DFT code, r²SCAN DFPT Γ-point phonons, permittivity and Born charges with their ground state (8 atoms, 75 k-points, 7×7×7 k-mesh for the density and further k-points of its own for the field's response): 57 s on 16 vCPUs (AMD EPYC).", "pydefect, finite-size charge corrections, 9 runs: 2 to 3 s each on 4 vCPUs, summing to 20 s.", "Its runs, timed or not, include those on the perfect crystal, and the semilocal search for the defect's structures."]}}